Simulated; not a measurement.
{"formula": "C6H24B2CrN2", "space_group": "C2/c", "property": "relaxed structure and formation energy", "method": {"name": "r²SCAN+rVV10", "program": "dft", "known_error": "On molecular and organic crystals with hydrogen in our tests, none with a Hubbard U, it put 14 formation energies 0.1 eV per atom below their measured enthalpies, and made volumes 5% too small, on average. Its competing phases and elements may have used any of our builds. Put on one zero, their energies agreed within 0.13 meV per atom in nine of ten, but about one magnetic run in fifty ended in another state."}, "notes": ["The hull is built from a list of measured and predicted phases of these elements, in the same method. Most of those were relaxed by a learned potential and then loosely by DFT, which in a few left the potential's cell as it was.", "In our tests the cohesive energies of 22 transition metals missed by 0.4 eV per atom on average, and a compound carries its elements' errors in proportion.", "The formation energy leaves out zero-point energy, which matters with so much hydrogen.", "The cohesive energy is relative to free atoms, and not to free molecules.", "An organic compound can lie far above the hull and still keep, since its bonds change only over high barriers.", "The groups are judged by their atoms' distances, and leave out bonds to metals.", "A label such as H1 counts that element's sites, in the structure's order.", "Our list of phases has no other structure of this formula, so none was compared.", "Without a U, the gap in r²SCAN+rVV10 of a compound with moments on an open d shell can be several times too narrow.", "r²SCAN+rVV10 can choose the wrong magnetic order, or give one to a crystal that really has none."], "structure": {"cell": {"a": 8.369, "b": 15.641, "c": 9.366, "beta": 115.78}, "sites": [["N", "8f", 0.1865, 0.1259, 0.2867], ["H", "8f", 0.0578, 0.3302, 0.5538], ["H", "8f", 0.0763, 0.4422, 0.5897], ["H", "8f", 0.1085, 0.2009, 0.43], ["H", "8f", 0.1024, 0.0393, 0.6179], ["H", "8f", 0.1035, 0.1443, 0.039], ["H", "8f", 0.1491, 0.1547, 0.7185], ["H", "8f", 0.1625, 0.2612, 0.2968], ["H", "8f", 0.148, 0.4297, 0.2365], ["H", "8f", 0.1663, 0.6038, 0.9673], ["H", "8f", 0.1838, 0.946, 0.3565], ["H", "8f", 0.1915, 0.3059, 0.8346], ["H", "8f", 0.2052, 0.4191, 0.8635], ["Cr", "4e", 0, 0.0251, 0.25], ["B", "8f", 0.1985, 0.081, 0.7372], ["C", "8f", 0.0963, 0.2031, 0.3091], ["C", "8f", 0.143, 0.3864, 0.5718], ["C", "8f", 0.2251, 0.1373, 0.1479]], "relaxed_in": "r²SCAN+rVV10", "before_relaxation": {"source": "a measured one from the Crystallography Open Database", "space_group": "C2/c", "cell": {"a": 8.517, "b": 15.921, "c": 9.624, "beta": 115.59}, "sites": [["N", "8f", 0.1829, 0.1239, 0.2861], ["H", "8f", 0.0822, 0.3362, 0.5617], ["H", "8f", 0.0928, 0.4382, 0.5991], ["H", "8f", 0.1065, 0.1993, 0.4062], ["H", "8f", 0.1106, 0.0431, 0.628], ["H", "8f", 0.1277, 0.1403, 0.0614], ["H", "8f", 0.1611, 0.1472, 0.7212], ["H", "8f", 0.1627, 0.2547, 0.2965], ["H", "8f", 0.1646, 0.4267, 0.2417], ["H", "8f", 0.171, 0.6052, 0.9964], ["H", "8f", 0.1821, 0.9436, 0.3376], ["H", "8f", 0.205, 0.3142, 0.8307], ["H", "8f", 0.2181, 0.4158, 0.8633], ["Cr", "4e", 0, 0.0238, 0.25], ["B", "8f", 0.1985, 0.0818, 0.7365], ["C", "8f", 0.0945, 0.2006, 0.307], ["C", "8f", 0.1485, 0.3878, 0.5755], ["C", "8f", 0.223, 0.1353, 0.152]]}}, "values": {"formation_energy_eV_per_atom": -0.139, "energy_above_hull_meV_per_atom": 243, "cohesive_energy_eV_per_atom": 3.8, "band_gap_eV": 2.44, "gap_is_direct": true, "least_direct_gap_eV": 2.44, "density_g_per_cm3": 1.19, "volume_Å3_per_atom": 7.88, "magnetic_order": "antiferromagnetic", "kind_of_order_is_decided_in_this_method": true, "net_moment_μB_per_formula_unit": 0.0, "covalent_groups_of_non_metals_per_formula_unit": {"C6H16N2": 1, "BH4": 2}, "dimensions_of_bonding": 0, "is_polar": false, "nearest_neighbours_Å": {"H–C": 1.09, "H–B": 1.21, "N–C": 1.48, "H–Cr": 1.89}, "neighbours": {"N": "3 C (2 at 1.48 and 1 at 1.49 Å) and 1 Cr at 2.14 Å", "H1, H2, H3, H5, H7, H9, H11 and H12": "1 C at 1.09 to 1.10 Å", "H4 and H10": "1 B at 1.24 to 1.25 Å and 1 Cr at 1.89 to 2.05 Å", "H6 and H8": "1 B at 1.21 Å", "Cr": "4 H (2 at 1.89 and 2 at 2.05 Å) and 2 N at 2.14 Å (N–Cr–N 85°)", "B": "4 H (2 at 1.21, 1 at 1.24 and 1 at 1.25 Å)", "C1": "2 H at 1.09 and 1.10 Å (108° apart), 1 N at 1.49 Å and 1 C at 1.51 Å (N–C–C 110°)", "C2 and C3": "3 H at 1.09 to 1.10 Å and 1 N at 1.48 Å"}, "shortest_distances_of_other_pairs_Å": {"Cr–B": 2.39}, "lowest_mixture_of_other_formulas": [{"formula": "CH4", "space_group": "I-43m", "share_of_atoms": 0.857, "formation_energy_eV_per_atom": -0.258, "structure_is_from": "the Materials Project"}, {"formula": "BN", "space_group": "P6_3/mmc", "share_of_atoms": 0.114, "formation_energy_eV_per_atom": -1.409, "structure_is_from": "the Materials Project"}, {"formula": "Cr", "share_of_atoms": 0.029}], "energy_above_that_mixture_meV_per_atom": 243}, "measured": ["Measured at an unlisted temperature: a = 8.517 Å, b = 15.921 Å, c = 9.624 Å and β = 115.59° (Marsh, Acta Crystallographica B, 2004; COD 2102464). The relaxed volume is 6.2% smaller. In the measured cell, the relaxed fractional coordinates put every atom but H within 0.06 Å of its measured place, and every H within 0.27 Å. A measured place of H is often rough, above all where it was found with X-rays, which hardly see H and put it too near the atom that it is bonded to.", "Measured: volume 8.41 Å³/atom (diffraction)."], "notes_on_the_results": {"notes": ["DFT reaches this structure both by itself and after a learned potential has taken the relaxation's first steps. No distortion of lower symmetry was looked for, except any that an order of spins or orbitals brings, so the crystal may be unstable against one.", "Its volume ends 6% smaller than in the measured structure from which it began. The calculation leaves out thermal and zero-point expansion.", "The strongest bonds, judged by their lengths, form separate CrB₂C₆N₂H₂₄ groups, and the shortest contact between those is H–H at 2.11 Å. Between atoms other than H it is C–C at 3.68 Å.", "The formation energy is relative to N₂ molecules, H₂ molecules, antiferromagnetic bcc Cr, α-rhombohedral B and graphite.", "The relaxed crystal is itself among the listed phases, and the Materials Project or the COD lists a sample in its space group.", "The band gap is direct, at a point near k = (0.64, 0, −0.46). The valence bands are as high at the zone-boundary point k = (0, 1, 0.5), to within 0.01 eV. Here k is in the reciprocal axes of the conventional cell."]}, "run_times": {"relaxation_and_ground_state": ["The learned potential PET-OMat, first guess at the structure, which DFT may not use (70 atoms): 52 s on 4 vCPUs (AMD EPYC).", "r²SCAN+rVV10 single point, 14 runs: from 6 s (70 atoms, 20 k-points, light settings) to 17 s (140 atoms, 12 k-points, spin-polarised, light settings) on 16 vCPUs (AMD EPYC), summing to 2.9 min.", "r²SCAN+rVV10 relaxation, 5 runs (70 atoms, spin-polarised): from 15 s (3×3×3 k-mesh, 2 steps) to 73 s (80 k-points, 5 steps) on 16 vCPUs, summing to 3.2 min.", "r²SCAN+rVV10 single point with band energies, 2 runs (70 atoms, 80 k-points, spin-polarised): 49 s (bands at 23 k-points) and 87 s (bands at 66 k-points) on 16 vCPUs (AMD EPYC).", "Together these used 2.3 vCPU-hours."]}}